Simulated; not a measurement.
{"series": "Guests making the same hops into vacancies of amorphous Ru₅₀Ti₅₀, in which only the guest changes", "guest": "Re", "host": "amorphous Ru₅₀Ti₅₀", "what": "One Re atom on a site of Ru or Ti, hopping into a vacancy of that site's element beside it. A real glass needn't diffuse by vacancies, which can close up, above all when it's warm.", "method": "Plane-wave PAW DFT in our DFT code, in neutral cells at the host's own lattice, with a Gaussian smearing of 0.1 eV and no vibrational terms. r²SCAN relaxed the atoms to about 0.025 eV/Å, and ran climbing-image elastic bands to 0.06, at the one k-point (¼, ¼, ¼) and without the program's default test that a top has only one unstable direction. Its energies are single points with a search for lower electronic states, on a shifted 2×2×2 mesh, with a smooth cutoff centred on 510 eV, and are extrapolated to no smearing. PBEsol and RPBE have the same structures, scaled to the host's volume in that functional, with no relaxation or search of their own, so a very low barrier can come out negative. They start from r²SCAN's state, or for a foreign guest from V to Ni afresh, with a moment on it.", "search": "The learned potential PET-MAD-S 1.6 tried 24 random vacancies, each with up to three of its nearest like atoms. 20 stayed open at both ends of a hop with a barrier, and each took its easiest such hop. r²SCAN ran 12 of them for the host's own atom, and these are among those that it confirmed. So they aren't a fair sample of all its sites, and probably favour that atom over a guest. A guest starts from that atom's band. The potential also relaxed three bowed paths for it, and r²SCAN ran the lowest that went another way, if that was about as low. Other neighbours' hops, and the vacancy's way back round the guest, weren't tried.", "definitions": "The substitution energy is that of exchanging a host atom for the guest, with both elements as reservoirs. It and the binding count from any lower state to which the host relaxed once its atom was put back (host_settled_by_eV). A vacancy's formation energy is against its own element too. The binding is positive where the guest makes the vacancy cheaper to form. The barrier is the path's top over its start. The activation over the host's own atom is the guest's barrier, less that atom's on the same hop and less the binding. An element's reference is its crystal, relaxed in each functional: hexagonal close-packed Re; hexagonal close-packed Ru; hexagonal close-packed Ti. A rate is (kT/h) exp(−barrier/kT), with that prefactor assumed, for a guest that is already at the start. It ignores the hop back, and so is no rate of diffusion. Neighbours lie within 0.45 Å of the sum of the two covalent radii. Charges and volumes are Bader's, and are null where the program warned of unstable basins at or beside the guest, and for Be, whose charges proved erratic. Moments are Hirshfeld's, and in a host that is otherwise no magnet a small one on the cell alone may be an artefact. atoms_near lists those within 3.6 Å of the guest, by their x, y and z from it in Å. band is at the one k-point, and gives each image's distance of the guest from its start in Å, and its energy in eV. Of the other bands, an unfinished one was usually stopped as too high, so its top is no saddle, and one to no well ends under 0.05 eV below its top. band's_warnings are the program's own codes. estimated_change_at_a_relaxed_volume_eV comes from the pressures and the bulk modulus, and isn't included in any value.", "lab_check": "This missed its check. In 14 cases in glasses of metals alone, changes between guests in the main method's mean activation over the host's own atom were set against those in measured activation energies of diffusion (Hahn et al., 1987; Dörner and Mehrer, 1991; Sharma et al., 1994; Faupel et al., 2003). They were off by a mean of 0.28 eV, or 99% of their measured size, and 3 of the 6 over 0.3 eV had the right sign. No barrier, binding, substitution energy or vacancy's energy was checked by itself.", "known_errors": "Sites differ, and one guest's barriers in one host scatter by a median 60% of their mean. A missed path leaves a barrier too high. Twice as many bowed paths from another seed moved 48 barriers by a mean of 0.000 eV (0.0% of their mean size). Going from the one k-point to the mesh moved 1309 barriers of voids and vacancies by a mean of 0.05 eV (5% of their mean size), and a 3×3×3 mesh then moved 16 voids' barriers by a mean of 0.02 eV (1% of their mean size). VASP's r²SCAN, on the same structures, differed from 23 barriers by a mean of 0.005 eV (0.5% of their mean size). The test of a top's order left 13 voids' barriers unchanged, 12 of them in metallic glasses. Three more, in trial cells of nitrides, gave no comparison, as the repeat found a lower start. No larger cell was tried.", "the_host": {"cells": "3 periodic cells with no surface, chosen from four or five for a low energy and no strong Bragg peak, though so small a cell can be partly ordered or demixed. Learned potentials quenched them from the melt (NEP89, under 1 GPa, at about 100 K/ps; PET-MAD-S 1.6 at about 100 and 2000 K/ps). The learned PET-MAD-S 1.6 annealed each briefly and kept whichever of 510 or more local disturbances, swaps of unlike atoms among them, lowered it, and r²SCAN relaxed it to about zero stress. Such a glass can still settle further, and a deposited film can be more porous, less pure or crystalline.", "atoms_in_a_cell": {"Ru": 50, "Ti": 50}, "in_r²SCAN_without_spin": {"density_g_cm3": 8.17, "one_cell's_rough_bulk_modulus_GPa": 200, "states_at_the_Fermi_level_per_eV_and_atom": 0.7, "mean_Bader_charges_e": {"Ru": -1.29, "Ti": 1.29}}}, "over_the_hops": {"on_Ru_sites": {"substitution_energy_eV": {"count": 3, "mean": {"r²SCAN": 0.61, "PBEsol": 0.55, "RPBE": 0.58}, "r²SCAN's_range": [0.45, 0.71], "r²SCAN's_standard_error": 0.08, "methods'_agreement_beyond_0.05_eV": {"on_each_member's_sign": {"agree": 3, "disagree": 0}, "on_each_pair's_order": {"agree": 2, "disagree": 0, "too_close_to_tell": 1}}}, "binding_to_the_vacancy_eV": {"count": 3, "mean": {"r²SCAN": -0.03, "PBEsol": -0.04, "RPBE": -0.04}, "r²SCAN's_range": [-0.13, 0.11], "r²SCAN's_standard_error": 0.07, "methods'_agreement_beyond_0.05_eV": {"on_each_member's_sign": {"agree": 3, "disagree": 0}, "on_each_pair's_order": {"agree": 2, "disagree": 0, "too_close_to_tell": 1}}}, "barrier_eV": {"count": 3, "mean": {"r²SCAN": 0.72, "PBEsol": 0.68, "RPBE": 0.69}, "r²SCAN's_range": [0.39, 0.94], "r²SCAN's_standard_error": 0.17, "methods'_agreement_beyond_0.05_eV": {"on_each_member's_sign": {"agree": 3, "disagree": 0}, "on_each_pair's_order": {"agree": 2, "disagree": 0, "too_close_to_tell": 1}}}, "activation_over_the_host's_own_atom_eV": {"count": 3, "mean": {"RPBE": 0.07}, "r²SCAN's_range": [0.32], "r²SCAN's_standard_error": 0.17, "methods'_agreement_beyond_0.05_eV": {"on_each_member's_sign": {"agree": 2, "disagree": 0, "too_close_to_tell": 1}, "on_each_pair's_order": {"agree": 3, "disagree": 0}}}}, "on_Ti_sites": {"substitution_energy_eV": {"count": 1, "mean": {"r²SCAN": 1.12, "RPBE": 0.99}, "methods'_agreement_beyond_0.05_eV": {"on_each_member's_sign": {"agree": 1, "disagree": 0}}}, "binding_to_the_vacancy_eV": null, "barrier_eV": null, "activation_over_the_host's_own_atom_eV": null}}, "hops": [{"hop": 1, "cell": 1, "between_sites_of": "Ru", "barrier_eV": {"r²SCAN": 0.84, "PBEsol": 0.81, "RPBE": 0.83}, "end_over_start_eV": {"r²SCAN": 0.49, "PBEsol": 0.49, "RPBE": 0.48}, "substitution_energy_eV": {"r²SCAN": 0.71, "PBEsol": 0.66, "RPBE": 0.69}, "binding_to_the_vacancy_eV": {"r²SCAN": 0.11, "PBEsol": 0.11, "RPBE": 0.1}, "activation_over_the_host's_own_atom_eV": {"r²SCAN": 0.03, "PBEsol": -0.03, "RPBE": 0.05}, "barrier_of_the_host's_own_atom_eV": {"r²SCAN": 0.7, "RPBE": 0.68}, "vacancy's_formation_energy_with_no_guest_eV": {"r²SCAN": 1.43, "PBEsol": 1.34, "RPBE": 1.22}, "log10_of_the_hop's_rate_per_s": {"100 °C": {"r²SCAN": 1.5, "PBEsol": 2.0, "RPBE": 1.7, "spread": 0.5}, "400 °C": {"r²SCAN": 6.8, "PBEsol": 7.1, "RPBE": 7.0, "spread": 0.3}}, "in_r²SCAN": {"with_no_vacancy": {"distance_from_the_site_Å": 0.1, "neighbours": {"Ru": {"count": 5, "shortest_Å": 2.58, "mean_Å": 2.95}, "Ti": {"count": 8, "shortest_Å": 2.52, "mean_Å": 2.79}}, "charge_e": -1.46, "volume_Å³": 22.7, "moment_μB": 0.0}, "at_the_start": {"neighbours": {"Ru": {"count": 2, "shortest_Å": 2.59, "mean_Å": 2.63}, "Ti": {"count": 9, "shortest_Å": 2.59, "mean_Å": 2.83}}, "charge_e": -1.88, "volume_Å³": 25.9, "moment_μB": 0.0, "atoms_near": "Ru 1.68 -1.92 -0.45; Ti -2.34 -0.88 -0.68; Ru 2.54 0.67 0.53; Ti -1.72 -0.29 2.06; Ti 0.45 1.70 2.14; Ti -0.15 -1.61 -2.27; Ti -0.87 1.30 -2.32; Ti 2.13 0.25 -1.97; Ti 0.61 2.85 -0.34; Ti -2.26 1.91 0.50; Ti -0.55 -2.91 0.47"}, "at_the_top": {"neighbours": {"Ru": {"count": 4, "shortest_Å": 2.59, "mean_Å": 2.97}, "Ti": {"count": 9, "shortest_Å": 2.55, "mean_Å": 3.04}}, "charge_e": -1.44, "volume_Å³": 25.6, "moment_μB": 0.0, "atoms_near": "Ti -2.02 0.39 1.51; Ru 1.76 -1.55 -1.10; Ti -2.34 -0.41 -1.25; Ti 0.33 2.16 1.57; Ti -0.56 -2.70 -0.28; Ru 2.53 1.16 -0.08; Ti -0.17 -1.20 -2.73; Ru 1.09 -2.27 1.92; Ti 2.03 0.66 -2.52; Ru -1.69 -1.89 2.18; Ti 0.58 3.21 -0.92; Ru 2.27 0.30 2.56; Ti -2.38 2.47 -0.12; Ti 3.16 -1.22 0.98; Ti 0.03 -0.52 3.54; Ti -0.89 1.72 -3.01"}, "moving_most_across_the_top": "the guest", "at_the_end": {"neighbours": {"Ru": {"count": 5, "shortest_Å": 2.52, "mean_Å": 2.76}, "Ti": {"count": 6, "shortest_Å": 2.52, "mean_Å": 2.74}}, "charge_e": -1.09, "volume_Å³": 22.1, "moment_μB": 0.0}, "jump_Å": 1.67, "neighbours_left_behind": 5, "other_atoms_that_moved_over_1_Å": [], "band": [[0.0, 0.0], [0.2, 0.23], [0.8, 0.77], [1.2, 0.68], [1.3, 0.66], [1.5, 0.51], [1.7, 0.45]], "moved_with_spin": false, "rise_in_the_cell's_pressure_from_start_to_top_GPa": -0.02, "estimated_change_at_a_relaxed_volume_eV": {"barrier": 0.0}}}, {"hop": 2, "cell": 1, "between_sites_of": "Ru", "barrier_eV": {"r²SCAN": 0.94, "PBEsol": 0.88, "RPBE": 0.85}, "end_over_start_eV": {"r²SCAN": 0.42, "PBEsol": 0.45, "RPBE": 0.41}, "substitution_energy_eV": {"r²SCAN": 0.68, "PBEsol": 0.64, "RPBE": 0.65}, "binding_to_the_vacancy_eV": {"r²SCAN": -0.13, "PBEsol": -0.1, "RPBE": -0.12}, "activation_over_the_host's_own_atom_eV": {"r²SCAN": 0.32, "PBEsol": 0.3, "RPBE": 0.31}, "barrier_of_the_host's_own_atom_eV": {"r²SCAN": 0.74, "PBEsol": 0.69, "RPBE": 0.67}, "vacancy's_formation_energy_with_no_guest_eV": {"r²SCAN": 1.45, "PBEsol": 1.38, "RPBE": 1.3}, "log10_of_the_hop's_rate_per_s": {"100 °C": {"r²SCAN": 0.3, "PBEsol": 1.0, "RPBE": 1.4, "spread": 1.1}, "400 °C": {"r²SCAN": 6.1, "PBEsol": 6.5, "RPBE": 6.8, "spread": 0.7}}, "in_r²SCAN": {"with_no_vacancy": {"distance_from_the_site_Å": 0.1, "neighbours": {"Ru": {"count": 5, "shortest_Å": 2.59, "mean_Å": 2.94}, "Ti": {"count": 7, "shortest_Å": 2.6, "mean_Å": 2.67}}, "charge_e": -1.38, "volume_Å³": 22.1, "moment_μB": 0.0}, "at_the_start": {"neighbours": {"Ru": {"count": 4, "shortest_Å": 2.75, "mean_Å": 3.1}, "Ti": {"count": 8, "shortest_Å": 2.57, "mean_Å": 2.75}}, "charge_e": -1.82, "volume_Å³": 25.6, "moment_μB": 0.0, "atoms_near": "Ti -1.17 2.16 0.77; Ti -2.20 -0.61 1.22; Ti 0.79 1.65 -1.86; Ti 2.57 0.39 0.36; Ti 0.72 -1.65 1.94; Ti 0.57 -2.40 -1.04; Ru -0.54 -0.54 -2.64; Ti -2.37 0.30 -1.46; Ru -2.00 -2.20 -0.76; Ru 2.18 -0.75 -2.27; Ru 1.91 2.77 0.23; Ti -0.60 0.78 3.31"}, "at_the_top": {"neighbours": {"Ru": {"count": 2, "shortest_Å": 2.81, "mean_Å": 3.12}, "Ti": {"count": 9, "shortest_Å": 2.42, "mean_Å": 2.84}}, "charge_e": -1.99, "volume_Å³": 27.1, "moment_μB": 0.0, "atoms_near": "Ti -1.74 1.64 -0.38; Ti -1.16 0.24 2.25; Ti 2.25 -0.45 -1.11; Ti 0.39 -2.40 0.80; Ti -2.46 -1.26 -0.08; Ru 1.58 2.10 -1.01; Ti 0.44 2.48 1.30; Ti 0.25 0.82 -2.85; Ti -0.03 -2.66 -2.10; Ru 3.06 0.97 1.17; Ti 1.60 0.22 3.15"}, "moving_most_across_the_top": "the guest", "at_the_end": {"neighbours": {"Ru": {"count": 3, "shortest_Å": 2.87, "mean_Å": 2.98}, "Ti": {"count": 8, "shortest_Å": 2.43, "mean_Å": 2.75}}, "volume_Å³": 26.0, "moment_μB": 0.0}, "jump_Å": 2.19, "neighbours_left_behind": 6, "other_atoms_that_moved_over_1_Å": [], "band": [[0.0, 0.0], [0.2, 0.2], [0.9, 0.81], [1.2, 0.79], [1.5], [1.9, 0.59], [2.2, 0.4]], "moved_with_spin": false, "rise_in_the_cell's_pressure_from_start_to_top_GPa": 0.05, "estimated_change_at_a_relaxed_volume_eV": {"barrier": 0.0}}}, {"hop": 3, "cell": 2, "between_sites_of": "Ru", "barrier_eV": {"r²SCAN": 0.39, "PBEsol": 0.35, "RPBE": 0.39}, "end_over_start_eV": {"r²SCAN": -0.61, "PBEsol": -0.53, "RPBE": -0.52}, "substitution_energy_eV": {"r²SCAN": 0.45, "PBEsol": 0.35, "RPBE": 0.38}, "binding_to_the_vacancy_eV": {"r²SCAN": -0.07, "PBEsol": -0.11, "RPBE": -0.1}, "activation_over_the_host's_own_atom_eV": {"PBEsol": -0.2, "RPBE": -0.16}, "vacancy's_formation_energy_with_no_guest_eV": {"PBEsol": 1.84, "RPBE": 1.68}, "log10_of_the_hop's_rate_per_s": {"100 °C": {"r²SCAN": 7.7, "PBEsol": 8.2, "RPBE": 7.6, "spread": 0.6}, "400 °C": {"r²SCAN": 10.2, "PBEsol": 10.5, "RPBE": 10.2, "spread": 0.3}}, "in_r²SCAN": {"with_no_vacancy": {"distance_from_the_site_Å": 0.2, "neighbours": {"Ru": {"count": 8, "shortest_Å": 2.53, "mean_Å": 2.75}, "Ti": {"count": 5, "shortest_Å": 2.62, "mean_Å": 2.88}}, "charge_e": -0.48, "volume_Å³": 17.9, "moment_μB": 0.0}, "at_the_start": {"neighbours": {"Ru": {"count": 7, "shortest_Å": 2.48, "mean_Å": 2.78}, "Ti": {"count": 4, "shortest_Å": 2.61, "mean_Å": 2.68}}, "charge_e": -0.55, "volume_Å³": 19.4, "moment_μB": 0.0, "cell's_moment_μB": 1.1, "atoms_near": "Ru -2.32 -0.83 0.23; Ti 1.12 0.24 2.34; Ru 0.70 1.50 -2.03; Ti -1.45 -0.02 -2.23; Ti 0.77 2.57 0.32; Ru -0.40 -2.68 0.07; Ru -1.31 1.19 2.07; Ti 1.95 -1.94 -0.15; Ru 2.73 0.84 0.09; Ru 0.74 -1.49 -2.46; Ru -1.16 -1.48 2.48"}, "at_the_top": {"neighbours": {"Ru": {"count": 5, "shortest_Å": 2.56, "mean_Å": 2.84}, "Ti": {"count": 7, "shortest_Å": 2.49, "mean_Å": 2.82}}, "charge_e": -1.18, "volume_Å³": 22.4, "moment_μB": 0.0}, "moving_most_across_the_top": "Ti, 2.7 Å from the guest", "at_the_end": {"neighbours": {"Ru": {"count": 6, "shortest_Å": 2.54, "mean_Å": 2.83}, "Ti": {"count": 6, "shortest_Å": 2.5, "mean_Å": 2.75}}, "charge_e": -0.91, "volume_Å³": 21.0, "moment_μB": 0.0}, "jump_Å": 2.35, "neighbours_left_behind": 6, "other_atoms_that_moved_over_1_Å": [], "band": [[0.0, 0.0], [0.1, 0.01], [0.7, 0.17], [1.0], [1.4, 0.29], [2.0, -0.01], [2.3, -0.44], [2.3, -0.56], [2.3, -0.36], [2.4, -0.62]], "moved_with_spin": false, "rise_in_the_cell's_pressure_from_start_to_top_GPa": -0.3, "estimated_change_at_a_relaxed_volume_eV": {"barrier": -0.01}}}, {"hop": 4, "cell": 3, "between_sites_of": "Ti", "no_barrier": "Beside this guest, a host atom (Ru) moved into the vacancy, so the guest doesn't make this hop.", "no_binding": "The vacancy didn't stay open beside this guest.", "substitution_energy_eV": {"r²SCAN": 1.12, "RPBE": 0.99}, "vacancy's_formation_energy_with_no_guest_eV": {"r²SCAN": 2.28, "PBEsol": 2.26, "RPBE": 2.06}, "in_r²SCAN": {"with_no_vacancy": {"distance_from_the_site_Å": 0.1, "neighbours": {"Ru": {"count": 7, "shortest_Å": 2.51, "mean_Å": 2.64}, "Ti": {"count": 6, "shortest_Å": 2.63, "mean_Å": 3.02}}, "charge_e": -0.28, "volume_Å³": 17.4, "moment_μB": 0.0}, "at_the_start": {"neighbours": {"Ru": {"count": 8, "shortest_Å": 2.45, "mean_Å": 2.65}, "Ti": {"count": 5, "shortest_Å": 2.83, "mean_Å": 3.06}}, "charge_e": 0.01, "volume_Å³": 16.1, "moment_μB": 0.0, "atoms_near": "Ru -1.32 -1.21 1.68; Ru 2.40 -0.60 0.26; Ru -0.81 2.20 -0.93; Ru 1.41 1.95 0.81; Ru -0.71 -0.26 -2.48; Ru 0.37 -2.53 -0.60; Ru 1.72 1.28 -1.84; Ti -2.12 -1.69 -0.80; Ti 1.11 0.37 2.67; Ti -2.89 1.01 0.47; Ru -1.16 1.52 2.46; Ti 1.08 -2.25 1.98; Ti 1.92 -1.03 -2.47"}}}], "run_times": ["r²SCAN relaxations and elastic bands in our DFT code, for a hop into a vacancy, 4 runs (99 atoms): 27 to 46 s each on one H200.", "searches for lower electronic states, and single points in r²SCAN, PBEsol and RPBE, in our DFT code, 6 runs (99 to 100 atoms): 41 to 124 s each on one H200.", "a search for paths on the learned potential PET-MAD-S 1.6, 4 runs (99 atoms): 429 to 687 s each on 4 vCPUs (AMD EPYC).", "r²SCAN relaxations and elastic bands in our DFT code, for a hop into a vacancy, 4 runs (99 atoms): 27 to 66 s each on one H100.", "searches for lower electronic states, and single points in r²SCAN, PBEsol and RPBE, in our DFT code, 9 runs (99 to 100 atoms): 39 to 130 s each on one H100.", "r²SCAN relaxations in our DFT code, of a guest on the host's site, 4 runs (100 atoms): 207 to 403 s each on 8 vCPUs (AMD EPYC 9755).", "r²SCAN relaxation of an element's crystal in our DFT code, 3 runs (2 atoms): 12 to 13 s each on 8 vCPUs (AMD EPYC).", "PBEsol relaxation of an element's crystal in our DFT code, 3 runs (2 atoms): 8 to 9 s each on 8 vCPUs (AMD EPYC).", "RPBE relaxation of an element's crystal in our DFT code, 3 runs (2 atoms): 8 to 10 s each on 8 vCPUs (AMD EPYC)."]}